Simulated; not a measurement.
{"formula": "CsCo2As2", "space_group": "I4/mmm", "property": "electric field gradients and quadrupole couplings", "method": {"name": "r²SCAN", "program": "dft", "known_error": "In our tests on 74 crystals, 83 quadrupole couplings of various elements lay typically 10% from the measured ones, and within 25% four times in five, though small ones can be far off."}, "notes": ["The gradients are for atoms at rest. Vzz is the tensor's principal value of largest size. A coupling is the size of eQVzz/h, for the isotope's tabulated quadrupole moment Q (Stone, IAEA, INDC(NDS)-0833, 2021)."], "caution": "Some of these results are doubtful; see the notes after them.", "structure": {"cell": {"a": 3.778, "c": 15.041}, "sites": [["Cs", "2a", 0, 0, 0], ["Co", "4d", 0, 0.5, 0.25], ["As", "4e", 0, 0, 0.336]], "relaxed_in": "r²SCAN", "starting_structure": "a calculated one from the Materials Project"}, "values": {"sites": {"Cs": {"Vzz_1e21_V_per_m2": -11.3, "asymmetry": 0.0, "isotope": "133Cs", "quadrupole_coupling_size_MHz": 0.935, "highest_NQR_line_MHz": 0.2}, "Co": {"Vzz_1e21_V_per_m2": -1.62, "asymmetry": 0.0, "isotope": "59Co", "quadrupole_coupling_size_MHz": 16.5, "highest_NQR_line_MHz": 3.53}, "As": {"Vzz_1e21_V_per_m2": -3.9, "asymmetry": 0.0, "Vzz_axis": "along c", "isotope": "75As", "quadrupole_coupling_size_MHz": 29.3, "highest_NQR_line_MHz": 14.7}}}, "ground_state": {"method": "r²SCAN", "program": "dft", "energy_above_hull_meV_per_atom": 0, "magnetic_order": "none"}, "notes_on_the_results": {"notes": ["By Löwdin's projections, As's p orbital along the axis of Vzz holds 1.26 electrons, and the two across it 1.21 each on average. These counts move charge from anions to cations, so they compare only between sites with like neighbours, and to about 0.03 electron. In our tests an imbalance of under 0.2 electron followed the gradient poorly.", "At Cs and Co, a coarser mesh of k-points may change the gradient by up to a quarter, or by 0.04 × 10²¹ V/m² where it is small."]}, "run_times": {"this_property": ["r²SCAN single point with electric field gradients, 2 runs (5 atoms): 27 s (1,728 k-points) and 47 s (3,888 k-points) on 4 vCPUs (Intel Xeon).", "r²SCAN single point (5 atoms, 800 k-points): 20 s on 4 vCPUs (Intel Xeon).", "Together these used 6.3 vCPU-minutes."]}}